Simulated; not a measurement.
{"formula": "TiMo2Ge6", "space_group": "C222", "property": "electric field gradients and quadrupole couplings", "method": {"name": "r²SCAN", "program": "dft", "known_error": "In our tests on 74 crystals, 83 quadrupole couplings of various elements lay typically 10% from the measured ones, and within 25% four times in five, though small ones can be far off."}, "notes": ["The gradients are for atoms at rest. Vzz is the tensor's principal value of largest size. A coupling is the size of eQVzz/h, for the isotope's tabulated quadrupole moment Q (Stone, IAEA, INDC(NDS)-0833, 2021). A site's number counts its element's sites in the structure's order."], "caution": "Some of these results are doubtful; see the notes after them.", "values": {"sites": {"Ti": {"Vzz_1e21_V_per_m2": -1.57, "asymmetry": 0.2, "Vzz_axis": "along a", "isotope": "49Ti", "quadrupole_coupling_size_MHz": 9.4, "highest_NQR_line_MHz": 2.01}, "Mo": {"Vzz_1e21_V_per_m2": 1.14, "asymmetry": 0.95, "isotope": "95Mo", "quadrupole_coupling_size_MHz": 0.608, "highest_NQR_line_MHz": 0.162}, "Ge1": {"Vzz_1e21_V_per_m2": -6.64, "asymmetry": 0.87, "isotope": "73Ge", "quadrupole_coupling_size_MHz": 31.5, "highest_NQR_line_MHz": 4.91}, "Ge2": {"Vzz_1e21_V_per_m2": -8.35, "asymmetry": 0.59, "isotope": "73Ge", "quadrupole_coupling_size_MHz": 39.6, "highest_NQR_line_MHz": 6.41}}}, "structure": {"cell": {"a": 4.897, "b": 8.425, "c": 6.66}, "sites": [["Ti", "2a", 0, 0, 0], ["Mo", "4k", 0.25, 0.25, 0.6699], ["Ge", "4g", 0, 0.3394, 0], ["Ge", "8l", 0.2512, 0.0846, 0.3331]], "relaxed_in": "r²SCAN", "starting_structure": "a calculated one, made by putting other elements into a structure from the Materials Project or the Crystallography Open Database and relaxing it with the learned potential PET-OMat"}, "ground_state": {"method": "r²SCAN", "program": "dft", "energy_above_hull_meV_per_atom": 68, "magnetic_order": "none"}, "notes_on_the_results": {"notes": ["At Mo, Ge1 and Ge2, a coarser mesh of k-points may change the gradient by up to a quarter, or by 0.04 × 10²¹ V/m² where it is small.", "Where the asymmetry is near 1, Vzz's sign and axis say little."]}, "run_times": {"this_property": ["r²SCAN single point with electric field gradients, 2 runs (9 atoms): 21 s (1,400 k-points) and 46 s (3,024 k-points) on 16 vCPUs (AMD EPYC)."]}}